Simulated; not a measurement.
{"material": "amorphous Ge₃₀As₂₈Si₁₂Se₃₀", "nominal_atomic_percent": {"As": 28.0, "Ge": 30.0, "Se": 30.0, "Si": 12.0}, "how_its_cells_were_made": "A learned potential (a NEP) cooled 6 melts of about 100 atoms (starting temperature 1200 K) at 0.7 K/ps, under 0.3 GPa, and another, PET-MAD, annealed them. VASP, in r²SCAN+rVV10 without spin, then relaxed each glass's atoms and volume at 0 K. The melts were cooled under a load, which was chosen to bring six trial glasses near their measured densities. So fast a quench leaves more disorder than a real glass has, and the composition may really crystallise or unmix.", "cell": "Number 3 of 6. One cell's values scatter about the glass's.", "atoms_in_the_cell": {"As": 28, "Ge": 30, "Se": 30, "Si": 12}, "structure": {"method": "A learned potential's quench, last relaxed in r²SCAN+rVV10 by our DFT code.", "cubic_cell_side_angstrom": 13.775, "positions_angstrom": {"As": [[2.99, 5.1, 12.53], [1.58, 10.36, 5.78], [5.86, 10.02, 0.72], [5.72, 7.53, 13.73], [4.57, 4.5, 6.51], [6.04, 6.46, 2.18], [13.76, 3.64, 0.81], [4.51, 8.95, 10.29], [8.01, 6.1, 6.02], [4.61, 12.62, 10.5], [5.1, 7.95, 5.83], [11.74, 11.98, 9.86], [2.68, 8.67, 8.65], [1.75, 11.87, 3.84], [0.96, 9.99, 2.25], [3.46, 3.5, 2.28], [7.51, 1.59, 11.63], [3.91, 13.68, 1.31], [4.22, 9.56, 2.45], [9.35, 4.47, 7.31], [3.95, 10.68, 11.96], [6.5, 4.35, 4.97], [12.18, 6.83, 8.26], [10.19, 4.74, 10.69], [4.23, 11.61, 3.72], [1.91, 2.3, 3.7], [9.21, 8.34, 1.15], [13.49, 10.88, 8.5]], "Ge": [[1.23, 8.64, 0.17], [5.68, 2.41, 13.07], [13.42, 6.62, 0.27], [5.67, 10.82, 9.2], [0.72, 9.32, 10.05], [3.5, 1.08, 12.86], [3.15, 6.02, 2.62], [3.24, 7.1, 0.33], [3.49, 6.24, 5.13], [12.25, 8.95, 5.19], [11.58, 7.87, 1.67], [9.31, 5.63, 3.98], [3.58, 2.43, 5.54], [0.25, 4.09, 3.3], [9.14, 7.72, 12.54], [6.6, 13.08, 11.86], [1.53, 10.33, 12.16], [8.32, 7.92, 10.16], [6.0, 12.61, 0.46], [6.54, 2.57, 9.61], [2.33, 3.1, 0.14], [11.87, 9.19, 7.62], [7.94, 2.81, 6.27], [0.79, 8.32, 4.4], [10.09, 10.78, 8.49], [0.72, 6.43, 2.68], [4.0, 10.14, 5.71], [8.02, 10.33, 9.75], [8.05, 4.58, 9.38], [8.41, 6.0, 1.71]], "Se": [[4.16, 3.21, 9.94], [10.41, 3.05, 1.56], [9.2, 1.59, 4.66], [12.39, 3.24, 4.83], [7.06, 1.17, 7.77], [1.04, 12.54, 12.97], [8.08, 12.52, 1.73], [0.97, 3.5, 7.82], [6.59, 6.49, 9.43], [1.36, 6.53, 6.08], [11.43, 11.06, 0.22], [11.27, 8.45, 11.62], [3.26, 0.69, 7.15], [11.31, 1.85, 8.88], [11.4, 6.93, 3.97], [5.6, 11.42, 6.94], [8.42, 11.48, 11.79], [7.76, 9.61, 4.12], [12.96, 0.06, 2.24], [11.53, 10.92, 4.06], [11.79, 0.85, 12.77], [13.46, 5.39, 11.59], [9.44, 5.34, 12.9], [9.72, 12.54, 6.87], [6.99, 2.25, 1.36], [1.08, 0.88, 10.11], [5.4, 1.19, 4.55], [13.31, 0.03, 6.71], [2.28, 6.42, 9.42], [5.44, 4.8, 12.66]], "Si": [[2.53, 2.06, 8.79], [11.45, 13.48, 8.02], [12.38, 10.1, 2.08], [13.53, 1.62, 8.36], [7.89, 10.25, 1.93], [10.36, 3.39, 3.83], [10.57, 6.99, 9.98], [0.13, 6.94, 10.03], [5.89, 8.35, 3.65], [12.77, 12.9, 0.14], [5.06, 1.69, 2.37], [12.28, 1.85, 1.0]]}}, "density": {"method": "The volume that VASP's r²SCAN+rVV10 gave after the learned potential's quench.", "known_error": "It was about 4% under the measured density in 32 chalcogenide glasses and films.", "g_per_cm3": 4.44}, "thermal_conductivity": {"method": "Calculated by the harmonic theory of Allen and Feldman, in r²SCAN+rVV10 without spin, by our plane-wave PAW DFT code. That relaxed the cell's atoms again at its volume, to 0.003 eV/Å, and found its force constants by perturbation theory, at 300 eV and Γ. They were interpolated to 4×4×4 wavevectors. The long-ranged forces of the Born charges are left out in this cell, where the filled and empty levels at that k-point, which may be a defect's, lie within 0.5 eV, and the levels there are smeared by 0.05 eV. A mode's diffusivity sums its couplings to the others by the heat flux, and we gave that sum's delta function a Gaussian's standard deviation of 0.52 meV, which is four spacings of the lower half of the modes. The modes have Bose–Einstein statistics, and the structure is frozen at every temperature. Anharmonicity, the long free paths of sound waves, any electrons' heat and a film's interfaces are left out.", "known_error": "It usually reads low, and it failed its check on changes. For about 35 chalcogenide glasses and films at room temperature, it gave a median of about 0.75 of the measured value, and 0.6 to 1.15 for eight in ten. Most bulk selenides read about 0.7, as did Ge₂Sb₂Te₅, the best-measured film, while one laboratory's films and two Te-rich glasses mostly read high. It followed the changes among bulk Ge–Ga–Se glasses, but among like tellurides it did worse than assuming none. Other temperatures are unchecked, and many such glasses soften or crystallise below 600 K.", "at_300_k_w_per_m_k": 0.184, "along_x_y_and_z_at_300_k_w_per_m_k": [0.185, 0.182, 0.186], "by_temperature_w_per_m_k": {"100 K": 0.161, "150 K": 0.174, "200 K": 0.18, "250 K": 0.182, "300 K": 0.184, "400 K": 0.186, "500 K": 0.187, "600 K": 0.187}}, "run_times": ["r²SCAN+rVV10 relaxation, perturbation theory and Allen–Feldman sums in our DFT code (100 atoms): 761 s on 16 vCPUs (AMD EPYC)."]}